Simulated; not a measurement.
{"subject": "Diffusion of one Ti adatom on Nb(110)", "series": ["Adatoms on Nb(110), in which the adatom changes", "Ti adatoms on metals' bcc (110) faces, in which the substrate's metal changes"], "substrate": "The cell has Nb₆₄ and one adatom, in 11.41 × 11.41 Å at 109°, and is 22.5 Å high. It was cut from the bcc crystal (a = 3.294 Å in r²SCAN+rVV10), with close-packed rows along x, and its lowest 32 atoms are held. The clean slab was relaxed in each semilocal method, also from one random shake, which found nothing lower by over 0.02 eV. No other reconstruction was tried, whatever the real face does.", "method": {"r²SCAN+rVV10": "Plane-wave PAW in the DFT code, with a cutoff of 450 eV (the middle of a smooth one), 3 × 3 k-points centred on Γ, Gaussian smearing of 0.15 eV extrapolated to zero, and a dipole correction. Spin is collinear, with a free moment. Each site and saddle is converged to 0.03 eV/Å on DFT's own forces, and each saddle's DFT curvature along its path is negative or nearly zero, unless a doubt says otherwise. Forces had an SCF tolerance of 1e-6 eV an atom, which is looser than the default. Each energy had the default, and the program's search for lower electronic states.", "PBEsol": "Converged in the same way at its own lattice constant (-0.7%), with a cutoff of 420 eV. Its points began at r²SCAN+rVV10's, and it had no search of its own for other sites or paths.", "RPBE": "Converged in the same way at its own lattice constant (+1.1%), with a cutoff of 420 eV. Its points began at r²SCAN+rVV10's, and it had no search of its own for other sites or paths.", "search": "The learned potential PET-MAD-S v1.6.0 and then PET-OMat-S v1.0.0, corrected to this case's 14 r²SCAN+rVV10 points, proposed the structures. From 6 unlike places it found 1 site and traced 2 paths between sites, and 2 exchanges with one surface atom, of which DFT followed the lowest if it came within about 0.6 eV of the hops. Every energy here is DFT's, but which sites a saddle joins, and the stability of each point in other directions, rest on that corrected potential. An exchange that DFT didn't follow can still end far below the adatom's lowest site.", "left_out": "The energies have no zero-point or thermal part, and no spin–orbit coupling. The cell is neutral, and the surface has no defects but those named."}, "known_errors": ["Against 87 measured barriers on flat faces, mostly of metals, r²SCAN+rVV10's median error is 26% (0.08 eV), more often too high than too low, which misses our mark of 20%. Between cases that share an adatom or a substrate and differ by over 0.1 eV, it has the right order in 169 of 186 pairs, with a mean error of 47% of the mean difference. The measurements have errors too, and those of different laboratories sometimes differ severalfold. On the 67 that all three have, the median errors are 25% in r²SCAN+rVV10, 26% in PBEsol and 19% in RPBE.", "Against 26 measured adsorption energies of metal atoms, nearly all on metals, r²SCAN+rVV10's median error is 26% (0.53 eV; always guessing the measured median gives 15%), and it binds too strongly in 21. That misses our mark of 10%.", "A harder search from other starts, begun on another potential, was made for 24 random cases of this sort. It changed none of 31 barriers by over 0.03 eV, and 2 more had a value in only one of the searches. Rearranged structures are only met by chance, and it met one over 0.1 eV below the usual search's lowest in 1 of those cases. In one its lowest site was 1.6 eV (20%) higher.", "In 15 random cases on flat metals, two more layers with a finer k-mesh and more vacuum changed barriers by a mean of 0.01 eV (2% of their mean size) and at most 0.03 eV, and adsorption energies by a mean of 0.04 eV (1% or less of their mean size) and at most 0.14 eV. In 1 case the larger cell gave no barrier. In one more the two cells' lowest sites were unlike structures, 2.8 eV apart.", "In 11 random cases on flat metals, a wider cell changed barriers by a mean of 0.01 eV (3% of their mean size) and at most 0.07 eV, and adsorption energies by a mean of 0.04 eV (1% of their mean size) and at most 0.11 eV. In one more the two cells' lowest sites were unlike structures, 1.1 eV apart."], "meanings": "An adsorption energy is from the clean slab and the free atom, and is negative where the atom binds. A barrier for hopping is the highest saddle on the lowest route that was found from the adatom's lowest site to a copy of it, less that site's energy. A structure counts as rearranged, and not as a site, if an atom of the slab has left its place, or if the adatom lies over 2 Å below where it would touch the slab from above (by covalent radii).", "energies_eV": {"barrier for hopping, in the easiest direction": {"r²SCAN+rVV10": 0.125, "PBEsol": 0.193, "RPBE": 0.17}, "adsorption energy": {"r²SCAN+rVV10": -4.19, "PBEsol": -5.011, "RPBE": -4.086}}, "agreement_between_methods": ["The barrier for hopping spans 0.068 eV among these 3 methods, or 42% of their mean size.", "The adsorption energy spans 0.925 eV among these 3 methods, or 21% of their mean size.", "They agree on the sign of each energy that more than one of them gives."], "rates_per_second": {"about": "At 25, 100, 250 and 400 °C, for crossing one copy of that saddle from the site that its barrier counts from, by transition-state theory with no tunnelling or recrossing. Every method takes r²SCAN+rVV10's prefactors, which treat the adatom alone, on a held slab, as a quantum harmonic oscillator. The prefactors haven't been checked against measurements, and an error of 0.1 eV in a barrier changes a rate 49-fold at 25 °C and 5.6-fold at 400 °C.", "hopping, in the easiest direction": {"prefactor": "1.9e12, 1.9e12, 1.9e12, 1.9e12 (from vibrations of 1.5, 3.0 and 5.6 THz at the site, and 2.4 and 5.5 THz across the saddle)", "note": "The barrier is under 3 kT from 250 °C in r²SCAN+rVV10, and from 400 °C in RPBE. The motion is then no longer by separate hops, and the rate is only a scale.", "r²SCAN+rVV10": "1.5e10, 3.9e10, 1.2e11, 2.2e11", "PBEsol": "1.1e9, 4.7e9, 2.6e10, 6.9e10", "RPBE": "2.6e9, 9.7e9, 4.4e10, 1.0e11", "fastest_over_slowest": "14, 8.3, 4.5, 3.2"}}, "routes_in_r²SCAN+rVV10": {"barrier for hopping, in the easiest direction": "Routes of this height span the whole plane. On the corrected potential one of them has 1 move, of 2.9 Å, and advances by (2.9, 0.0) Å."}, "sites_and_saddles_in_r²SCAN+rVV10": {"lowest site": {"place": "a long bridge (the lattice's own site)", "nearest_neighbours_A": "1 Nb at 2.58, 1 Nb at 2.60, 2 Nb at 3.01", "height_over_the_clean_slab's_outermost_atom_A": 1.9, "most_displaced_atom_of_the_slab": "Nb, by 0.09 Å", "adatom's_Bader_charge_e": 0.45, "adatom's_Hirshfeld_moment_muB": 1.51, "cell's_moment_muB": 1.34, "change_in_the_work_function_eV": -0.52, "atoms_around_the_adatom_A": "Ti 0.00 0.00 0.00; Nb 0.96 1.36 -1.98; Nb -0.97 -1.37 -1.98; Nb 1.93 -1.38 -1.85; Nb -1.94 1.36 -1.85; Nb -0.01 -0.01 -4.17"}, "saddle of the hop": {"energy_over_the_lowest_site_eV": 0.125, "place": "a short bridge", "nearest_neighbours_A": "1 Nb at 2.56, 1 Nb at 2.57", "height_over_the_clean_slab's_outermost_atom_A": 1.99, "most_displaced_atom_of_the_slab": "Nb, by 0.12 Å", "adatom's_Bader_charge_e": 0.45, "adatom's_Hirshfeld_moment_muB": 1.64, "cell's_moment_muB": 1.31, "change_in_the_work_function_eV": -0.56, "adatom's_rough_share_of_the_motion_along_the_path": 0.94, "atoms_around_the_adatom_A": "Ti 0.00 0.00 0.00; Nb -0.53 1.40 -2.08; Nb 0.54 -1.41 -2.08; Nb -2.31 -1.29 -1.92; Nb 2.33 1.28 -1.92; Nb -3.37 1.35 -1.96; Nb 3.38 -1.36 -1.96"}}, "clean_surface": {"work_function_eV": {"r²SCAN+rVV10": 4.67, "PBEsol": 4.6, "RPBE": 4.35}, "top_layer's_d_band_centre_from_the_Fermi_level_eV": {"r²SCAN+rVV10": {"Nb": 0.98}}}, "free_atom": {"moment_muB": {"r²SCAN+rVV10": 4.0, "PBEsol": 4.0, "RPBE": 3.7}, "note": "Each is that method's lowest state, while the real atom has 2 unpaired electrons (by ASE's table)."}, "notes_on_the_results": {"doubts": ["The methods give the adatom unlike spins at its lowest site, with 1.5 μB in r²SCAN+rVV10, 0.0 μB in PBEsol and 0.9 μB in RPBE."]}, "run_times": ["r²SCAN+rVV10 relaxation of a bulk metal in the DFT code (1 atoms): 10 s on 8 vCPUs (AMD EPYC).", "r²SCAN+rVV10 relaxation of a clean slab (64 atoms): 424 s on 16 vCPUs (AMD EPYC).", "search for sites and paths on the learned potential PET-MAD-S v1.6.0 (65 atoms): 92 s on 8 vCPUs (Intel Xeon).", "r²SCAN+rVV10 single points that steer the search in the DFT code, 3 runs (65 atoms): 18 to 29 s each on one H100.", "search for sites and paths on the learned potential PET-OMat-S v1.0.0, corrected to the DFT points so far, 2 runs (65 atoms): 150 to 163 s each on 8 vCPUs (AMD EPYC, Intel Xeon).", "r²SCAN+rVV10 points that settle a minimum, and its search for lower states, in the DFT code (65 atoms): 59 s on one H100.", "r²SCAN+rVV10 points that settle a saddle, and its search for lower states, in the DFT code (65 atoms): 54 s on one H100.", "r²SCAN+rVV10 single point of a clean slab, with the search for lower states, in the DFT code (64 atoms): 1,320 s on 16 vCPUs (Intel Xeon).", "r²SCAN+rVV10 states of a free atom in the DFT code (1 atoms): 146 s on 8 vCPUs (AMD EPYC).", "r²SCAN+rVV10 single points for the adatom's vibrations in the DFT code, 2 runs (65 atoms): 43 to 49 s each on one H100.", "PBEsol relaxation of a bulk metal in the DFT code (1 atoms): 8 s on 8 vCPUs (AMD EPYC).", "PBEsol relaxation of a clean slab, 2 runs (64 atoms): 22 to 318 s each on 16 vCPUs (AMD EPYC).", "PBEsol single point of a clean slab, with the search for lower states, in the DFT code (64 atoms): 333 s on 16 vCPUs (AMD EPYC).", "PBEsol states of a free atom in the DFT code (1 atoms): 24 s on 8 vCPUs (AMD EPYC).", "PBEsol points that settle a minimum, and its search for lower states, in the DFT code (65 atoms): 38 s on one H100.", "PBEsol points that settle a saddle, and its search for lower states, in the DFT code (65 atoms): 133 s on one H100.", "RPBE relaxation of a bulk metal in the DFT code (1 atoms): 8 s on 8 vCPUs (AMD EPYC).", "RPBE relaxation of a clean slab, 2 runs (64 atoms): 37 to 348 s each on 16 vCPUs (AMD EPYC).", "RPBE single point of a clean slab, with the search for lower states, in the DFT code (64 atoms): 356 s on 16 vCPUs (AMD EPYC).", "RPBE states of a free atom in the DFT code (1 atoms): 65 s on 8 vCPUs (AMD EPYC).", "RPBE points that settle a minimum, and its search for lower states, in the DFT code (65 atoms): 29 s on one H100.", "RPBE points that settle a saddle, and its search for lower states, in the DFT code (65 atoms): 39 s on one H100."]}